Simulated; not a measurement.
{"formula": "Bi4Ge3O12", "space_group": "I-43d", "property": "the elastic constants, and the bulk, shear and Young's moduli", "method": {"name": "small strains, starting from the crystal as relaxed in BLYP", "program": "our DFT code", "run_in": "BLYP", "as_run": ["Our DFT code strained the relaxed crystal, in BLYP."], "in_general": "The cell is strained slightly along each independent direction, its atoms are relaxed, and the elastic constants are read from the stresses, in the ground state's own method and magnetic order. The moduli are Hill's means for a dense polycrystal at 0 K. They say how a perfect crystal gives at first, and nothing of when it yields or breaks. Our DFT code, VASP or ABINIT gives the forces and stresses, and our own scripts fit the constants to them. Outside our DFT code they also relax the atoms, and they correct VASP's stress for its cutoff."}, "notes": ["Our DFT code strained the relaxed crystal, in BLYP."], "structure": {"cell": {"a": 10.882}, "sites": [["Bi", "16c", 0.0914, 0.0914, 0.0914], ["Ge", "12a", 0.375, 0, 0.25], ["O", "48e", 0.0401, 0.1231, 0.682]], "relaxed_in": "BLYP", "starting_structure": "a measured one from the Crystallography Open Database"}, "values": {"bulk_modulus_in_GPa": 40, "shear_modulus_in_GPa": 37, "Young's_modulus_in_GPa": 84}, "notes_on_the_results": {"notes": ["Elastic constants in GPa (atoms relaxed under strains of about 1%): C₁₁ = 90.0, C₁₂ = 15.2, C₄₄ = 35.9.", "A polycrystal, by Hill's mean: bulk modulus 40.2 GPa, shear modulus 36.5 GPa, Young's modulus 84.1 GPa, Poisson's ratio 0.15."]}, "run_times": {"this_calculation": ["Our DFT code, BLYP relaxation in a fixed cell for the elastic constants, 3 runs (38 atoms, 3×3×3 k-mesh): from 5 s (1 step) to 52 s (7 steps) on 16 vCPUs (AMD EPYC), summing to 1.7 min."]}}